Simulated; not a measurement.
{"formula": "TiGeO4", "space_group": "P2_1/c", "property": "point defect", "of": {"defect": "Cr on Ti's site"}, "method": {"name": "HSE06 supercell at one k-point, with the atoms held where r²SCAN left them after a search in PBEsol, and corrected for its size", "program": "VASP 6.6.1, with our DFT code for the band gap and the permittivities, and pydefect 0.10.1 for the correction", "known_error": "Twelve levels of V to Ni in five semiconductors, none an oxide or halide, lay 0.2 eV too near the valence band on average and up to 0.75."}, "notes": ["Charges from +2 to −2 were calculated, in a supercell of 96 atoms whose images lie 10.7 Å apart. There, at one mean-value k-point, away from Γ, VASP relaxed 27 defect structures with PBEsol, and then, with r²SCAN, the best at each charge that the defect held. A relaxation stops, often at its first step in the second functional, once it is predicted to gain under 4 meV more in the first or 8 meV in the second, and that gain is counted. One that runs out of steps may have up to 50 meV left. The size correction (after Kumagai and Oba) uses a static permittivity of 33 to 188 by axis.", "Only the nearest neighbours are listed, so longer bonds may be left out.", "In such a compound of Ti, HSE06's gap may be too wide as well as too narrow, and the levels' depths err with it.", "The remaining notes are on the crystal's structure and ground state.", "The gap in r²SCAN is typically 20 to 30% too narrow, by our tests."], "caution": "Some of these results are doubtful; see the notes after them.", "structure": {"cell": {"a": 5.373, "b": 4.492, "c": 5.347, "beta": 113.47}, "sites": [["Ti", "2a", 0, 0, 0], ["Ge", "2d", 0.5, 0, 0.5], ["O", "4e", 0.1603, 0.1864, 0.3554], ["O", "4e", 0.3534, 0.7023, 0.6571]], "relaxed_in": "r²SCAN", "starting_structure": "a calculated one from the Alexandria database"}, "values": {"host_band_gap_eV": 3.22, "stable_charges": [1, 0, -1], "transition_levels": [{"charges": "+1/0", "above_valence_band_eV": 0.3, "below_conduction_band_eV": 2.92}, {"charges": "0/-1", "above_valence_band_eV": 1.14, "below_conduction_band_eV": 2.08}]}, "ground_state": {"method": "r²SCAN", "program": "our DFT code", "energy_above_hull_meV_per_atom": 46, "magnetic_order": "none"}, "notes_on_the_results": {"notes": ["VASP then ran HSE06 on six of the defect's structures and on the perfect cell, with the atoms held. Those are the states that were stable in r²SCAN or might become so, with any other spin that lay lowest in PBEsol but that neither of the two could hold, and the hybrid hasn't tested any other charge. The valence-band top is the perfect cell's highest level, moved by r²SCAN's step from its k-point to the true top, and the gap of 3.2 eV is HSE06's by our DFT code.", "As the Fermi level rises through the gap, the defect's charge goes from +1 to 0, then −1. (+1/0) lies 0.30 eV above the valence-band top and 2.92 eV below the conduction-band bottom. (0/−1) lies 1.14 eV above the valence-band top and 2.08 eV below the conduction-band bottom.", "Counting from the valence-band top, the study from r²SCAN's energies, in the same gap, has (+2/+1) at 0.02 eV; (+1/0) at 0.92 eV; (0/−1) at 1.55 eV.", "At a charge of +1, with one unpaired electron and 74% of the atoms' spin on one Cr, it has 6 O at 1.86 to 1.89 Å, where Ti had 6 O at 1.94 to 1.97 Å. At a charge of 0, with two unpaired electrons and 90% of the atoms' spin on one Cr, it has 6 O at 1.91 Å, where Ti had 6 O at 1.94 to 1.97 Å. At a charge of −1, with three unpaired electrons and 95% of the atoms' spin on one Cr, it has 6 O at 1.95 to 1.98 Å, where Ti had 6 O at 1.94 to 1.97 Å.", "In HSE06 some of the charge is in a band at a charge of −2, so that state is left out.", "At a charge of 0 at least one starting structure didn't settle, or rearranged the whole cell, and is left out. Where Cr has a partly filled d or f shell, its levels are less sure, since its structures and spins come from semilocal functionals, and a hybrid too can misplace such a shell."]}, "run_times": {"this_property": ["Our DFT code, r²SCAN single point (12 atoms, 72 k-points): 7 s on 4 vCPUs (Intel Xeon).", "Our DFT code, HSE06 single point with band energies (12 atoms, 90 k-points, bands at 1 k-point): 43 s on 16 vCPUs (Intel Xeon).", "Our DFT code, r²SCAN single point with band energies (12 atoms, 160 k-points, bands at 4 k-points): 13 s on 4 vCPUs (Intel Xeon).", "Our DFT code, r²SCAN DFPT Γ-point phonons, permittivity and Born charges with their ground state (12 atoms, 120 k-points, further k-points of its own for the field's response): 38 s on 16 vCPUs (AMD EPYC).", "Our DFT code, r²SCAN DFPT Γ-point phonons with their ground state (12 atoms, 480 k-points): 62 s on 16 vCPUs (AMD EPYC).", "pydefect, finite-size charge corrections, 30 runs: 2 to 3 s each on 4 vCPUs, summing to 73 s.", "Its runs, timed or not, include those on the perfect crystal, and the semilocal search for the defect's structures."]}}